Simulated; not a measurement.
{"formula": "Zn3CoAl8O16", "space_group": "P-4m2", "property": "electronic permittivity and Born charges", "method": {"name": "HSE06 perturbation theory, with the ions held, on the structure from r²SCAN+U (U = 2.3 eV on Co), in its magnetic order", "program": "dft", "known_error": "In our tests of HSE06 on 15 magnetic insulators, beside four in which it gave no value or didn't finish, the electronic permittivity was typically 6% from the measured one, and no crystal's mean error was much over 10%, except in two compounds of Eu, whose values were 20 and 51% too high."}, "notes": ["The indices and the reflectance, at normal incidence, hold well below the gap and above the vibrations, and the polarisability is by Clausius and Mossotti's relation.", "Tensors have x along a and y in the plane of a and b, and a Born tensor is that of the atom at its site's listed position, with a row for each direction of the field. An element's sites are numbered in the structure's order.", "The structure's stability wasn't tested in HSE06.", "The remaining notes are on the crystal's structure and ground state.", "In our tests on oxides, the gap in r²SCAN with a U missed measured ones by 0.5 eV on average, and was about as often too wide as too narrow.", "r²SCAN+U can choose the wrong magnetic order, or give one to a crystal that really has none."], "values": {"electronic_permittivity": 3.18, "refractive_index": 1.78, "principal_refractive_indices": [1.784, 1.784, 1.784], "birefringence": 0.0, "reflectance_below_the_gap": 0.079, "electronic_polarisability_Å3_per_formula_unit": 26.6, "electronic_permittivity_tensor": [[3.18, 0, 0], [0, 3.18, 0], [0, 0, 3.18]], "born_charges_e": [{"site": "Zn1", "mean": 2.11, "tensor": [[2.11, 0, 0], [0, 2.11, 0], [0, 0, 2.12]]}, {"site": "Zn2", "mean": 2.11, "tensor": [[2.12, 0, 0], [0, 2.1, 0], [0, 0, 2.11]]}, {"site": "Co", "mean": 2.09, "tensor": [[2.09, 0, 0], [0, 2.09, 0], [0, 0, 2.08]]}, {"site": "Al1", "mean": 2.94, "tensor": [[3.07, 0, -0.2], [0, 2.84, 0], [-0.17, 0, 2.91]]}, {"site": "Al2", "mean": 2.94, "tensor": [[3.07, 0, 0.18], [0, 2.77, 0], [0.21, 0, 2.97]]}, {"site": "O1", "mean": -1.99, "tensor": [[-2.12, 0, -0.17], [0, -1.88, 0], [-0.18, 0, -1.97]]}, {"site": "O2", "mean": -2.0, "tensor": [[-2.11, 0, -0.17], [0, -1.88, 0], [-0.18, 0, -2.0]]}, {"site": "O3", "mean": -2.0, "tensor": [[-2.17, 0, 0.24], [0, -1.83, 0], [0.22, 0, -1.99]]}, {"site": "O4", "mean": -1.99, "tensor": [[-2.11, 0, 0.17], [0, -1.86, 0], [0.17, 0, -2.01]]}]}, "structure": {"cell": {"a": 5.718, "c": 8.086}, "sites": [["Zn", "1a", 0, 0, 0], ["Zn", "2g", 0, 0.5, 0.2498], ["Co", "1c", 0.5, 0.5, 0.5], ["Al", "4j", 0.25, 0, 0.3746], ["Al", "4k", 0.2497, 0.5, 0.8753], ["O", "4j", 0.2218, 0, 0.6108], ["O", "4j", 0.2781, 0, 0.1386], ["O", "4k", 0.2206, 0.5, 0.6402], ["O", "4k", 0.2784, 0.5, 0.1109]], "relaxed_in": "r²SCAN+U (U = 2.3 eV on Co)", "starting_structure": "a calculated one from the Alexandria database"}, "ground_state": {"method": "r²SCAN+U", "program": "dft", "energy_above_hull_meV_per_atom": 0, "magnetic_order": "antiferromagnetic"}, "run_times": {"this_property": ["HSE06 single point (56 atoms, 9 k-points, spin-polarised): 4.5 min on 16 vCPUs (AMD EPYC).", "HSE06 DFPT permittivity and Born charges with their ground state (56 atoms, 9 k-points, further k-points of its own for the field's response, spin-polarised): 5.0 min on 32 vCPUs (AMD EPYC).", "Together these used 3.9 vCPU-hours."]}}